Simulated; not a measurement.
{"formula": "NaTl2IrF6", "space_group": "Fm-3m", "property": "relaxed structure and formation energy", "method": {"name": "r²SCAN", "program": "our DFT code", "known_error": "On oxides and halides in our tests, it missed measured formation enthalpies by 0.07 eV per atom and volumes by 1% on average. Its competing phases and elements may have used any of our builds. Put on one zero, their energies agreed within 0.13 meV per atom in nine of ten, but about one magnetic run in fifty ended in another state."}, "notes": ["A learned potential took the relaxation's first steps, and DFT finished it. No distortion of lower symmetry was looked for, except any that an order of spins or orbitals brings, so the crystal may be unstable against one.", "The values with spin–orbit coupling rest on a further run, with no atom moved. All the others leave it out. In our tests on six compounds, our DFT code and VASP differed by 0.01 eV per atom on average in the coupling's effect on the formation energy.", "The hull is built from a list of measured and predicted phases of these elements, in the same method. Most of those were relaxed by a learned potential and then loosely by DFT, which in a few left the potential's cell as it was.", "In our tests the cohesive energies of 22 transition metals missed by 0.4 eV per atom on average, and a compound carries its elements' errors in proportion.", "Without spin–orbit coupling, which lowers free atoms of Tl, Pb, Bi and Po, the cohesive energy is too high.", "The formation energy is relative to bcc Na, hcp Tl, fcc Ir and F₂ molecules.", "Our list of phases has no other structure of this formula, so none was compared.", "In our tests on compounds of Rh, Ir, Pd, Pt or Au with oxygen or a halogen, the gap in r²SCAN was typically 30 to 50% narrower than HSE06's, which may itself be too wide.", "With spin–orbit coupling a gap in r²SCAN is usually too narrow, so it needn't be nearer the real one than the gap without."], "structure": {"cell": {"a": 8.518}, "sites": [["Na", "4a", 0, 0, 0], ["Tl", "8c", 0.25, 0.25, 0.25], ["Ir", "4b", 0.5, 0.5, 0.5], ["F", "24e", 0.2632, 0, 0]], "relaxed_in": "r²SCAN", "before_relaxation": {"source": "a calculated one from the Alexandria database", "space_group": "Fm-3m", "cell": {"a": 8.686}, "sites": [["Na", "4a", 0, 0, 0], ["Tl", "8c", 0.25, 0.25, 0.25], ["Ir", "4b", 0.5, 0.5, 0.5], ["F", "24e", 0.2649, 0, 0]]}}, "values": {"formation_energy_eV_per_atom": -2.078, "energy_above_hull_meV_per_atom": 0, "cohesive_energy_eV_per_atom": 3.84, "band_gap_eV": 2.28, "gap_is_direct": true, "least_direct_gap_eV": 2.28, "density_g_per_cm3": 7.93, "volume_Å3_per_atom": 15.45, "magnetic_order": "none", "formation_energy_with_spin_orbit_eV_per_atom": -2.049, "band_gap_with_spin_orbit_eV": 1.77, "least_direct_gap_with_spin_orbit_eV": 1.77, "dimensions_of_bonding": 3, "is_polar": false, "nearest_neighbours_Å": {"Ir–F": 2.02, "Na–F": 2.24, "Tl–F": 3.01}, "neighbours": {"Na": "6 F at 2.24 Å [NaF₆ octahedron]", "Tl": "12 F at 3.01 Å [TlF₁₂ cuboctahedron]", "Ir": "6 F at 2.02 Å [IrF₆ octahedron]", "F": "1 Ir at 2.02 Å, 1 Na at 2.24 Å and 4 Tl at 3.01 Å"}, "shortest_distances_of_other_pairs_Å": {"Na–Tl": 3.69, "Tl–Ir": 3.69}, "lowest_mixture_of_other_formulas": [{"formula": "Tl2IrF6", "space_group": "P-3m1", "share_of_atoms": 0.562, "formation_energy_eV_per_atom": -1.897, "structure_is_from": "OQMD"}, {"formula": "NaTl3F6", "space_group": "Fm-3m", "share_of_atoms": 0.25, "formation_energy_eV_per_atom": -2.209, "structure_is_from": "the Materials Project"}, {"formula": "NaF", "space_group": "Fm-3m", "share_of_atoms": 0.15, "formation_energy_eV_per_atom": -2.951, "structure_is_from": "the Materials Project"}, {"formula": "Ir", "share_of_atoms": 0.037}], "energy_above_that_mixture_meV_per_atom": -15}, "notes_on_the_results": {"notes": ["Through its 6 F, Na shares faces with 8 Tl, and corners with 6 Ir. Through its 12 F, Tl shares faces with 4 Na, 6 Tl and 4 Ir, and corners with 12 Tl. Through its 6 F, Ir shares faces with 8 Tl, and corners with 6 Na.", "The relaxed crystal is itself among the listed phases, one from OQMD.", "No moments survive from a start with parallel spins.", "The band gap is direct, at X. The valence bands are as high at W, to within 0.01 eV."]}, "run_times": {"relaxation_and_ground_state": ["The learned potential PET-MAD, first guess at the structure, which DFT may not use (10 atoms): 12 s on 4 vCPUs (AMD EPYC).", "Our DFT code, r²SCAN single point, 2 runs (10 atoms, 4×4×4 k-mesh): 6 s and 9 s (spin-polarised) on 4 vCPUs (Intel Xeon).", "Our DFT code, r²SCAN relaxation, 2 runs (10 atoms): 9 s (6×6×6 k-mesh, 2 steps) and 10 s (4×4×4 k-mesh, 5 steps) on 4 vCPUs (Intel Xeon).", "Our DFT code, r²SCAN single point with band energies, 3 runs (10 atoms, 4×4×4 k-mesh): from 7 s (bands at 15 k-points) to 8 s (bands at 32 k-points) on 4 vCPUs (Intel Xeon), summing to 22 s.", "Our DFT code, r²SCAN+SOC single point with band energies (10 atoms, 4×4×4 k-mesh, bands at 8 k-points): 13 s on 4 vCPUs (Intel Xeon).", "Our DFT code, r²SCAN+SOC single point with band energies (10 atoms, 4×4×4 k-mesh, with a search for the band edges over many further k-points): 9 s on 16 vCPUs (Intel Xeon).", "Together these used 7.8 vCPU-minutes."]}}